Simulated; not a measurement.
{"formula": "Lu", "space_group": "P6_3/mmc", "property": "the elastic constants, and the bulk, shear and Young's moduli", "method": {"name": "small strains, starting from the crystal as relaxed in revPBE+D3", "program": "our DFT code", "run_in": "revPBE+D3", "as_run": ["Our DFT code strained the relaxed crystal, in revPBE+D3."], "in_general": "The cell is strained slightly along each independent direction, its atoms are relaxed, and the elastic constants are read from the stresses, in the ground state's own method and magnetic order. The moduli are Hill's means for a dense polycrystal at 0 K. They say how a perfect crystal gives at first, and nothing of when it yields or breaks. Our DFT code, VASP or ABINIT gives the forces and stresses, and our own scripts fit the constants to them. Outside our DFT code they also relax the atoms, and they correct VASP's stress for its cutoff."}, "notes": ["Our DFT code strained the relaxed crystal, in revPBE+D3."], "values": {"bulk_modulus_in_GPa": 49, "shear_modulus_in_GPa": 36, "Young's_modulus_in_GPa": 87}, "structure": {"cell": {"a": 3.453, "c": 5.376}, "sites": [["Lu", "2c", "1/3", "2/3", 0.25]], "relaxed_in": "revPBE+D3", "starting_structure": "a measured one from the Crystallography Open Database"}, "notes_on_the_results": {"notes": ["Elastic constants in GPa (atoms relaxed under strains of about 2%, x along a and y in the plane of a and b): C₁₁ = 99.0, C₁₂ = 28.7, C₁₃ = 20.6, C₃₃ = 102, C₄₄ = 34.3.", "A polycrystal, by Hill's mean: bulk modulus 48.8 GPa, shear modulus 36.0 GPa, Young's modulus 86.7 GPa, Poisson's ratio 0.20."]}, "run_times": {"this_calculation": ["Our DFT code, revPBE+D3 relaxation in a fixed cell for the elastic constants, 2 runs (2 atoms, 8,640 k-points, 1 step): 7 to 15 s each on 4 vCPUs (AMD EPYC).", "Our DFT code, revPBE+D3 relaxation in a fixed cell for the elastic constants, 2 runs (2 atoms, 8,640 k-points, 3 steps): 52 s each on 16 vCPUs (Intel Xeon).", "Together these used 29 vCPU-minutes."]}}